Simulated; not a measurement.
{"formula": "C16H13ClFN3O2S", "space_group": "P-1", "property": "effective masses", "method": {"name": "r²SCAN+rVV10 without spin–orbit coupling or phonons, as the bare bands' conductivity masses, averaged over each edge's carriers at 300 K", "program": "The DFT code and BoltzTraP2 26.3.1"}, "notes": ["A carrier's mass is the harmonic mean over directions.", "The distance to the next band is the least at one k-point, among the states within 0.1 eV of the edge.", "Values are capped at 50 mₑ. A heavier mass is only rough, and the interpolation's noise can make it far too light.", "Coordinates of k are in the reciprocal axes of the conventional cell."], "caution": "The crystal's structure or ground state is in some doubt; see the notes after the results.", "structure": {"cell": {"a": 6.786, "b": 8.694, "c": 13.09, "alpha": 96.96, "beta": 88.46, "gamma": 95.11}, "sites": [["C", "2i", 0.1694, 0.3308, 0.0025], ["C", "2i", 0.1562, 0.0096, 0.3025], ["C", "2i", 0.1573, 0.9744, 0.1958], ["C", "2i", 0.1849, 0.1626, 0.3454], ["C", "2i", 0.1864, 0.0914, 0.1329], ["C", "2i", 0.2141, 0.2845, 0.2838], ["C", "2i", 0.2148, 0.2466, 0.1756], ["C", "2i", 0.2234, 0.5742, 0.2673], ["C", "2i", 0.237, 0.4447, 0.3328], ["C", "2i", 0.288, 0.6498, 0.5678], ["C", "2i", 0.3055, 0.8039, 0.6247], ["C", "2i", 0.313, 0.8155, 0.7322], ["C", "2i", 0.3167, 0.9394, 0.5758], ["C", "2i", 0.3324, 0.9616, 0.787], ["C", "2i", 0.3374, 0.0842, 0.6334], ["C", "2i", 0.3455, 0.0968, 0.7404], ["H", "2i", 0.0154, 0.2824, 0.0041], ["H", "2i", 0.1281, 0.9177, 0.3515], ["H", "2i", 0.179, 0.4398, 0.9694], ["H", "2i", 0.1363, 0.8549, 0.1608], ["H", "2i", 0.1809, 0.1933, 0.428], ["H", "2i", 0.1904, 0.062, 0.0503], ["H", "2i", 0.26, 0.2506, 0.956], ["H", "2i", 0.2857, 0.55, 0.6112], ["H", "2i", 0.3056, 0.7127, 0.7719], ["H", "2i", 0.2893, 0.6842, 0.3058], ["H", "2i", 0.3117, 0.9291, 0.4928], ["H", "2i", 0.3481, 0.1891, 0.5955], ["H", "2i", 0.3599, 0.2088, 0.7868], ["O", "2i", 0.3331, 0.6362, 0.0771], ["O", "2i", 0.4465, 0.4893, 0.8163], ["N", "2i", 0.2403, 0.3618, 0.1082], ["N", "2i", 0.2622, 0.4735, 0.4313], ["N", "2i", 0.2748, 0.6284, 0.4689], ["S", "2i", 0.3574, 0.5289, 0.1499], ["Cl", "2i", 0.0293, 0.4065, 0.7582], ["F", "2i", 0.3388, 0.9731, 0.8906]], "relaxed_in": "r²SCAN+rVV10", "starting_structure": "a measured one from the Crystallography Open Database"}, "values": {"electron_mass_mₑ": 5.8, "electron_masses_by_direction_mₑ": {"at 10° from b": 2.4, "at 10° from the normal to the bc plane": 9.4, "normal to the ab plane": "over 50"}, "electron_density_of_states_mass_mₑ": 5.8, "effective_density_of_conduction_states_at_300_K_per_cm3": 3.5e+20, "conduction_bottom_at": "zone-boundary point k = (0, 0, 0.5)", "distance_to_the_next_conduction_band_eV": 0.14, "hole_mass_mₑ": 4.9, "hole_masses_by_direction_mₑ": {"along a": 1.7, "at 21° from [011]": "over 50", "at 4° from [01−1]": "over 50"}, "hole_density_of_states_mass_mₑ": 6.3, "effective_density_of_valence_states_at_300_K_per_cm3": 4e+20, "valence_top_at": "zone-boundary point k = (0, 0.5, −0.5)", "distance_to_the_next_valence_band_eV": 0.31}, "ground_state": {"method": "r²SCAN+rVV10", "program": "dft", "energy_above_hull_meV_per_atom": 350, "magnetic_order": "none"}, "notes_on_the_results": {"notes": ["The conduction band comes within 0.02 eV of its bottom at Γ too.", "Electrons, whose edge lies at the zone-boundary point k = (0, 0, 0.5): 2.44 mₑ at 10° from b, 9.41 at 10° from the normal to the bc plane and 1900 normal to the ab plane, with a harmonic mean of 5.82. Their band comes within 0.02 eV of that edge at Γ, where the gap counts as direct. Their density-of-states mass, with all bands and valleys, is 5.75 mₑ. At the edge's own wavevector, the next band lies 0.47 eV higher. Among the states within 0.1 eV of the edge, that vertical distance falls to about 0.14 eV.", "The valence band comes within 0.02 eV of its top at Γ too.", "Holes, whose edge lies at the zone-boundary point k = (0, 0.5, −0.5): 1.71 mₑ along a, 58 at 21° from [011] and 180 at 4° from [01−1], with a harmonic mean of 4.94. Their band comes within 0.02 eV of that edge at Γ, where the gap counts as direct. Their density-of-states mass, with all bands and valleys, is 6.35 mₑ. At the edge's own wavevector, the next band lies 0.46 eV lower. Among the states within 0.1 eV of the edge, that vertical distance falls to about 0.31 eV.", "The remaining notes are on the crystal's structure and ground state.", "Its volume ends 7% smaller than in the measured structure from which it began. The calculation leaves out thermal and zero-point expansion.", "In our tests on crystals of molecules, so narrow a gap in r²SCAN+rVV10 was typically 25 to 40% narrower than HSE06's, which may itself be too narrow."], "on_the_method": {"known_error": "We have no test on crystals of molecules or on bands as narrow as its electrons' and holes', whose masses depend strongly on the functional, and whose real carriers often hop as small polarons."}}, "run_times": {"this_property": ["r²SCAN+rVV10 single point with band energies, 4 runs (74 atoms, 18 k-points): from 47 s (bands at 42 k-points) to 3.0 min (bands at 320 k-points) on 16 vCPUs (Intel Xeon), summing to 8.0 min.", "BoltzTraP2, band interpolation and Boltzmann transport (74 atoms, 4 bands, 302 irreducible k-points): 2 s on 4 vCPUs (AMD EPYC).", "Together these used 2.1 vCPU-hours."]}}